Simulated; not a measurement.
{"series": "Guests making the same hops into vacancies of amorphous W₂N, in which only the guest changes", "guest": "Bi", "host": "amorphous W₂N", "what": "One Bi atom on a site of W, hopping into a vacancy of that site's element beside it. A real glass needn't diffuse by vacancies, which can close up, above all when it's warm.", "method": "Plane-wave PAW DFT in our DFT code, in neutral cells at the host's own lattice, with a Gaussian smearing of 0.1 eV and no vibrational terms. r²SCAN relaxed the atoms to about 0.025 eV/Å, and ran climbing-image elastic bands to 0.06, at the one k-point (¼, ¼, ¼) and without the program's default test that a top has only one unstable direction. Its energies are single points with a search for lower electronic states, on a shifted 2×2×2 mesh, with a smooth cutoff centred on 510 eV, and are extrapolated to no smearing. PBEsol and RPBE have the same structures, scaled to the host's volume in that functional, with no relaxation or search of their own, so a very low barrier can come out negative. They start from r²SCAN's state, or for a foreign guest from V to Ni afresh, with a moment on it.", "search": "The learned potential PET-MAD-S 1.6 tried 24 random vacancies, each with up to three of its nearest like atoms. 23 stayed open at both ends of a hop with a barrier, and each took its easiest such hop. r²SCAN ran 12 of them for the host's own atom, and these are among those that it confirmed. So they aren't a fair sample of all its sites, and probably favour that atom over a guest. A guest starts from that atom's band. The potential also relaxed three bowed paths for it, and r²SCAN ran the lowest that went another way, if that was about as low. Other neighbours' hops, and the vacancy's way back round the guest, weren't tried.", "definitions": "The substitution energy is that of exchanging a host atom for the guest, with both elements as reservoirs. It and the binding count from any lower state to which the host relaxed once its atom was put back (host_settled_by_eV). A vacancy's formation energy is against its own element too. The binding is positive where the guest makes the vacancy cheaper to form. The barrier is the path's top over its start. The activation over the host's own atom is the guest's barrier, less that atom's on the same hop and less the binding. An element's reference is its crystal, relaxed in each functional: rhombohedral Bi; body-centred cubic W. A rate is (kT/h) exp(−barrier/kT), with that prefactor assumed, for a guest that is already at the start. It ignores the hop back, and so is no rate of diffusion. Neighbours lie within 0.45 Å of the sum of the two covalent radii. Charges and volumes are Bader's, and are null where the program warned of unstable basins at or beside the guest, and for Be, whose charges proved erratic. Moments are Hirshfeld's, and in a host that is otherwise no magnet a small one on the cell alone may be an artefact. atoms_near lists those within 3.6 Å of the guest, by their x, y and z from it in Å. band is at the one k-point, and gives each image's distance of the guest from its start in Å, and its energy in eV. Of the other bands, an unfinished one was usually stopped as too high, so its top is no saddle, and one to no well ends under 0.05 eV below its top. band's_warnings are the program's own codes. estimated_change_at_a_relaxed_volume_eV comes from the pressures and the bulk modulus, and isn't included in any value.", "lab_check": "This sort of host hasn't been checked. In metallic glasses, changes between guests in the main method's mean activation over the host's own atom missed those in measured activation energies of diffusion by 105% of their size.", "known_errors": "Sites differ, and one guest's barriers in one host scatter by a median 60% of their mean. A missed path leaves a barrier too high. Twice as many bowed paths from another seed moved 48 barriers by a mean of 0.000 eV (0.0% of their mean size). Going from the one k-point to the mesh moved 1309 barriers of voids and vacancies by a mean of 0.05 eV (5% of their mean size), and a 3×3×3 mesh then moved 16 voids' barriers by a mean of 0.02 eV (1% of their mean size). VASP's r²SCAN, on the same structures, differed from 23 barriers by a mean of 0.005 eV (0.5% of their mean size). The test of a top's order left 13 voids' barriers unchanged, 12 of them in metallic glasses. Three more, in trial cells of nitrides, gave no comparison, as the repeat found a lower start. No larger cell was tried.", "the_host": {"cells": "3 periodic cells with no surface, chosen from four or five for a low energy and no strong Bragg peak, though so small a cell can be partly ordered or demixed. Learned potentials quenched them from the melt (PET-MAD-S 1.6 at about 300 K/ps), with springs to keep hot anions from pairing. The learned PET-MAD-S 1.6 annealed each briefly and kept whichever of 520 or more local disturbances, swaps of unlike atoms among them, lowered it, and r²SCAN relaxed it to about zero stress. Such a glass can still settle further, and a deposited film can be more porous, less pure or crystalline.", "atoms_in_a_cell": {"N": 36, "W": 72}, "in_r²SCAN_without_spin": {"density_g_cm3": 16.05, "one_cell's_rough_bulk_modulus_GPa": 280, "states_at_the_Fermi_level_per_eV_and_atom": 0.44, "mean_Bader_charges_e": {"N": -1.51, "W": 0.76}}}, "over_the_hops": {"on_W_sites": {"substitution_energy_eV": {"count": 4, "mean": {"r²SCAN": 2.6, "PBEsol": 2.37, "RPBE": 2.6}, "r²SCAN's_range": [2.04, 2.92], "r²SCAN's_standard_error": 0.2, "methods'_agreement_beyond_0.05_eV": {"on_each_member's_sign": {"agree": 4, "disagree": 0}, "on_each_pair's_order": {"agree": 6, "disagree": 0}}}, "binding_to_the_vacancy_eV": {"count": 3, "mean": {"r²SCAN": 1.08, "PBEsol": 0.95, "RPBE": 1.1}, "r²SCAN's_range": [1.02, 1.12], "r²SCAN's_standard_error": 0.03, "methods'_agreement_beyond_0.05_eV": {"on_each_member's_sign": {"agree": 3, "disagree": 0}, "on_each_pair's_order": {"agree": 0, "disagree": 1, "too_close_to_tell": 2}}}, "barrier_eV": {"count": 1, "mean": {"r²SCAN": 2.26, "PBEsol": 1.87, "RPBE": 2.15}, "methods'_agreement_beyond_0.05_eV": {"on_each_member's_sign": {"agree": 1, "disagree": 0}}}, "activation_over_the_host's_own_atom_eV": {"count": 1, "mean": {"r²SCAN": -1.58, "PBEsol": -1.83, "RPBE": -1.67}, "methods'_agreement_beyond_0.05_eV": {"on_each_member's_sign": {"agree": 1, "disagree": 0}}}}}, "hops": [{"hop": 1, "cell": 1, "between_sites_of": "W", "no_barrier": "From both sites the guest relaxed to within 1 Å of one place, so it makes no hop between them.", "substitution_energy_eV": {"r²SCAN": 2.85, "PBEsol": 2.53, "RPBE": 2.79}, "binding_to_the_vacancy_eV": {"r²SCAN": 1.02, "PBEsol": 0.93, "RPBE": 1.04}, "barrier_of_the_host's_own_atom_eV": {"r²SCAN": 1.27, "PBEsol": 1.15, "RPBE": 1.23}, "vacancy's_formation_energy_with_no_guest_eV": {"r²SCAN": 0.19, "PBEsol": 0.34, "RPBE": 0.08}, "in_r²SCAN": {"with_no_vacancy": {"distance_from_the_site_Å": 0.6, "neighbours": {"W": {"count": 10, "shortest_Å": 2.64, "mean_Å": 2.86}}, "charge_e": -0.17, "volume_Å³": 18.5, "moment_μB": 0.0}, "at_the_start": {"neighbours": {"N": {"count": 2, "shortest_Å": 2.57, "mean_Å": 2.59}, "W": {"count": 11, "shortest_Å": 2.65, "mean_Å": 3.09}}, "charge_e": 0.11, "volume_Å³": 20.9, "moment_μB": 0.0, "atoms_near": "N -0.55 -0.18 -2.50; N -0.57 1.61 1.98; W 0.99 -1.53 -1.92; W 0.35 -0.17 2.65; W -1.87 1.42 -1.46; W 2.66 1.07 -0.74; W 1.63 -2.21 1.16; N -1.60 -1.01 2.40; W 1.32 2.43 1.44; W 0.63 2.91 -1.04; W -2.50 0.75 2.01; W -2.07 -1.56 -2.15; W -0.30 -3.42 -0.71; W 3.12 -0.07 1.63; W -1.34 3.20 0.85"}}}, {"hop": 2, "cell": 1, "between_sites_of": "W", "no_barrier": "From both sites the guest relaxed to within 1 Å of one place, so it makes no hop between them.", "substitution_energy_eV": {"r²SCAN": 2.61, "PBEsol": 2.25, "RPBE": 2.62}, "binding_to_the_vacancy_eV": {"r²SCAN": 1.12, "PBEsol": 1.01, "RPBE": 1.09}, "barrier_of_the_host's_own_atom_eV": {"r²SCAN": 1.78, "PBEsol": 1.6, "RPBE": 1.62}, "vacancy's_formation_energy_with_no_guest_eV": {"r²SCAN": 1.09, "PBEsol": 1.42, "RPBE": 1.06}, "in_r²SCAN": {"with_no_vacancy": {"distance_from_the_site_Å": 0.2, "neighbours": {"W": {"count": 12, "shortest_Å": 2.65, "mean_Å": 2.99}}, "charge_e": -0.23, "volume_Å³": 20.0, "moment_μB": 0.0}, "at_the_start": {"neighbours": {"W": {"count": 10, "shortest_Å": 2.67, "mean_Å": 3.01}}, "charge_e": -0.15, "volume_Å³": 22.1, "moment_μB": 0.0, "atoms_near": "W -1.24 1.60 1.74; W 1.35 1.30 -2.04; W -1.66 -1.48 1.73; W 2.55 -1.11 -0.55; W -0.32 -0.77 -2.71; W 0.18 -2.87 -0.50; W 1.26 -2.25 1.88; W -2.49 -1.92 -0.83; W 0.69 3.29 0.22; W 0.08 -0.23 3.47; N 2.42 2.46 -0.53; W 2.89 0.39 2.11"}}}, {"hop": 3, "cell": 2, "between_sites_of": "W", "doubts": ["Some of these results are doubtful; see the notes after them."], "barrier_eV": {"r²SCAN": 2.26, "PBEsol": 1.87, "RPBE": 2.15}, "end_over_start_eV": {"r²SCAN": 2.27, "PBEsol": 1.88, "RPBE": 2.16}, "substitution_energy_eV": {"r²SCAN": 2.92, "PBEsol": 2.84, "RPBE": 2.89}, "binding_to_the_vacancy_eV": {"r²SCAN": 1.1, "PBEsol": 0.91, "RPBE": 1.17}, "activation_over_the_host's_own_atom_eV": {"r²SCAN": -1.58, "PBEsol": -1.83, "RPBE": -1.67}, "barrier_of_the_host's_own_atom_eV": {"r²SCAN": 2.74, "PBEsol": 2.79, "RPBE": 2.66}, "vacancy's_formation_energy_with_no_guest_eV": {"PBEsol": 0.62, "RPBE": 0.01}, "log10_of_the_hop's_rate_per_s": {"100 °C": {"r²SCAN": -17.6, "PBEsol": -12.4, "RPBE": -16.2, "spread": 5.2}, "400 °C": {"r²SCAN": -3.8, "PBEsol": -0.9, "RPBE": -3.0, "spread": 2.9}}, "in_r²SCAN": {"with_no_vacancy": {"distance_from_the_site_Å": 0.3, "neighbours": {"N": {"count": 1, "shortest_Å": 2.44, "mean_Å": 2.44}, "W": {"count": 12, "shortest_Å": 2.82, "mean_Å": 3.07}}, "charge_e": 0.09, "volume_Å³": 20.2, "moment_μB": 0.0}, "at_the_start": {"neighbours": {"N": {"count": 2, "shortest_Å": 2.4, "mean_Å": 2.49}, "W": {"count": 10, "shortest_Å": 2.92, "mean_Å": 3.05}}, "charge_e": 0.25, "volume_Å³": 21.3, "moment_μB": 0.0}, "at_the_top": {"neighbours": {"N": {"count": 3, "shortest_Å": 2.39, "mean_Å": 2.51}, "W": {"count": 6, "shortest_Å": 2.76, "mean_Å": 2.97}}, "charge_e": 0.65, "volume_Å³": 20.7, "moment_μB": 0.0, "atoms_near": "N -0.91 -2.04 0.86; N 1.33 1.44 -1.61; N -2.52 0.20 0.58; N 0.16 -1.79 -2.04; W -0.62 1.60 2.17; W 1.74 -0.42 -2.15; W -0.23 -1.21 2.56; N -1.26 2.63 0.47; W 0.35 2.92 -0.72; W 0.94 -2.84 -0.63; N -2.09 0.85 -2.15; N 1.63 -0.61 2.62; W -0.36 1.41 -3.00; W -2.97 -1.77 0.84"}, "moving_most_across_the_top": "N, 2.6 Å from the guest", "at_the_end": {"neighbours": {"N": {"count": 3, "shortest_Å": 2.41, "mean_Å": 2.48}, "W": {"count": 7, "shortest_Å": 2.76, "mean_Å": 3.05}}, "charge_e": 0.69, "volume_Å³": 20.4, "moment_μB": 0.0}, "jump_Å": 1.99, "neighbours_left_behind": 7, "other_atoms_that_moved_over_1_Å": [], "band": [[0.0, 0.0], [0.1, 0.06], [0.3, 0.27], [0.6, 0.65], [0.9, 1.11], [1.2, 1.64], [1.5, 1.92], [1.8, 2.03], [1.9, 2.08], [2.0, 2.18], [2.0, 2.18]], "moved_with_spin": false, "rise_in_the_cell's_pressure_from_start_to_top_GPa": -0.7, "estimated_change_at_a_relaxed_volume_eV": {"barrier": 0.05}}, "notes_on_the_results": {"doubts": ["The end lies under 0.05 eV below the top, on the band or in the single points, so the guest may fall straight back."]}}, {"hop": 4, "cell": 3, "between_sites_of": "W", "no_barrier": "From both sites the guest relaxed to within 1 Å of one place, so it makes no hop between them.", "no_binding": "The guest's places with and without the vacancy are 1.1 Å apart, so the difference between two sites might count as binding.", "substitution_energy_eV": {"r²SCAN": 2.04, "PBEsol": 1.84, "RPBE": 2.1}, "barrier_of_the_host's_own_atom_eV": {"r²SCAN": 0.93, "PBEsol": 0.78, "RPBE": 0.89}, "vacancy's_formation_energy_with_no_guest_eV": {"PBEsol": 1.9, "RPBE": 1.42}, "in_r²SCAN": {"with_no_vacancy": {"distance_from_the_site_Å": 0.2, "neighbours": {"W": {"count": 11, "shortest_Å": 2.73, "mean_Å": 2.96}}, "charge_e": -0.27, "volume_Å³": 21.1, "moment_μB": 0.0}, "at_the_start": {"neighbours": {"W": {"count": 8, "shortest_Å": 2.7, "mean_Å": 2.88}}, "charge_e": -0.21, "volume_Å³": 22.8, "moment_μB": 0.0, "atoms_near": "W -0.41 -2.67 -0.13; W -1.65 -1.04 2.01; W 0.53 1.42 -2.39; W -1.16 1.88 1.79; W 1.84 2.18 0.00; W -0.68 -1.15 -2.58; W 2.87 0.00 -1.01; W 2.16 -1.82 1.20; N 0.24 2.97 -1.08; N -2.52 2.14 -0.71"}}}], "run_times": ["r²SCAN relaxations and elastic bands in our DFT code, for a hop into a vacancy, 4 runs (107 atoms): 28 to 108 s each on one H200.", "searches for lower electronic states, and single points in r²SCAN, PBEsol and RPBE, in our DFT code, 7 runs (107 to 108 atoms): 32 to 92 s each on one H200.", "a search for paths on the learned potential PET-MAD-S 1.6, 4 runs (107 atoms): 59 to 103 s each on 4 vCPUs (AMD EPYC).", "r²SCAN relaxations and elastic bands in our DFT code, for a hop into a vacancy, 4 runs (107 atoms): 23 to 108 s each on one H100.", "searches for lower electronic states, and single points in r²SCAN, PBEsol and RPBE, in our DFT code, 8 runs (107 to 108 atoms): 32 to 98 s each on one H100.", "r²SCAN relaxations in our DFT code, of a guest on the host's site, 4 runs (108 atoms): 346 to 1,574 s each on 8 vCPUs (Intel Xeon).", "r²SCAN relaxation of an element's crystal in our DFT code, 2 runs (1 to 2 atoms): 9 to 18 s each on 8 vCPUs (AMD EPYC).", "PBEsol relaxation of an element's crystal in our DFT code, 2 runs (1 to 2 atoms): 7 to 12 s each on 8 vCPUs (AMD EPYC).", "RPBE relaxation of an element's crystal in our DFT code, 2 runs (1 to 2 atoms): 8 to 13 s each on 8 vCPUs (AMD EPYC)."]}